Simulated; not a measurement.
{"formula": "InTi4Te8", "space_group": "R-3m", "property": "orbital make-up of the electronic states", "method": {"name": "r²SCAN+rVV10, with Löwdin's projections of the states", "program": "our DFT code", "known_error": "In our tests on 61 crystals, our DFT code and VASP agreed within 0.05 eV on a centre and 1 point on a share nine times in ten, but another choice of orbitals often changes a share by 10 to 60% of itself, and typically moves a centre by 0.1 eV, or by 0.3 for an early metal's d and 0.7 for a metal's p."}, "notes": ["Our DFT code projects the states on free atoms' orbitals, made orthogonal by Löwdin's method, and our own script averages over energy, so counts and shares are approximate.", "A shell's centre is the mean energy of the middle 80% of its filled states, over all its element's atoms, and its marks are the means around their 10% and 90% points. Its count includes its share of the bonds, so a formally empty shell has one too.", "Energies are from the Fermi level, and states are counted down to −17 eV. A shell may have gaps between its marks, so its centre is a mean and needn't be a level. Weight in a distant band can pull a mark far out, and the centre too.", "Densities of states are of both spins, and are converged to about 5%, except beside narrow peaks and in dips. Those at the Fermi level are averaged over about 0.1 eV, so beside a steep edge they take in its tail.", "The rest of the states lies in shells that aren't named, such as most elements' outer s, or in no orbital, as between the atoms. Most metals' empty p shells aren't projected on, so their neighbours' counts and shares take in part of that weight.", "These states are calculated without spin–orbit coupling, which would split In 5p and Te 5p."], "caution": "The crystal's structure or ground state is in some doubt; see the notes after the results.", "structure": {"cell": {"a": 7.654, "c": 22.822}, "sites": [["In", "3a", 0, 0, 0], ["Ti", "3b", 0, 0, 0.5], ["Ti", "9d", 0.5, 0, 0.5], ["Te", "6c", 0, 0, 0.2409], ["Te", "18h", 0.1654, 0.8346, 0.5738]], "relaxed_in": "r²SCAN+rVV10", "starting_structure": "a calculated one from the Alexandria database"}, "values": {"filled_shells": {"In 5s": {"electrons_per_atom": 1.6, "centre_eV": -4.39, "lower_mark_eV": -8.7, "upper_mark_eV": -0.7}, "In 5p": {"electrons_per_atom": 1.4, "centre_eV": null, "lower_mark_eV": null, "upper_mark_eV": -2.6}, "Ti 3d": {"electrons_per_atom": 2.8, "centre_eV": -2.37, "lower_mark_eV": -5.7, "upper_mark_eV": -0.4}, "Te 5s": {"electrons_per_atom": 1.8, "centre_eV": -11.45, "lower_mark_eV": -12.3, "upper_mark_eV": -9.1}, "Te 5p": {"electrons_per_atom": 4.4, "centre_eV": -3.04, "lower_mark_eV": -4.9, "upper_mark_eV": -1.4}}, "states_at_the_fermi_level_per_eV_per_atom": 0.45, "mean_states_per_eV_per_atom_in_ranges_from_the_fermi_level": {"−1.5 to 0 eV": 0.38, "−0.3 to 0 eV": 0.32, "0 to 0.3 eV": 0.71, "0 to 1.5 eV": 1.17}, "shares_at_the_fermi_level_percent": {"Ti 3d": 78, "Te 5p": 15, "In 5s": 1, "Te 5s": 1, "In 5p": 1, "the rest": 4}, "states_at_the_fermi_level_per_eV_per_atom_of_its_element": {"In 5s": 0.066, "In 5p": 0.046, "Ti 3d": 1.14, "Te 5s": 0.007, "Te 5p": 0.11}}, "ground_state": {"method": "r²SCAN+rVV10", "program": "our DFT code", "energy_above_hull_meV_per_atom": 44, "magnetic_order": "ferromagnetic"}, "notes_on_the_results": {"notes": ["Part of In 5p lies far down, among the s bands, which pull its lower mark down to −11.9 eV, and can pull its centre too, which comes out at −6.07 eV, so neither is given as a value.", "Within 1.5 eV of the Fermi level the density of states, per eV and atom and averaged over about 0.1 eV, is highest (2.20) at +1.15 eV. It stays above half of that from +0.78 to +1.38 eV. Within 1.5 eV of the Fermi level it is lowest (0.22) at −0.30 eV.", "The remaining notes are on the crystal's structure and ground state.", "DFT often gives a metal weak moments that the real one lacks, so this one's may not be real."]}, "run_times": {"this_property": ["Our DFT code, r²SCAN+rVV10 single point with density of states (13 atoms, 6×6×6 k-mesh, 11×11×11 k-mesh for the density of states, spin-polarised): 3.1 min on 16 vCPUs (Intel Xeon)."]}}